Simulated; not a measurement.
{"formula": "TiO2", "space_group": "P2_1/c", "property": "point defect", "of": {"defect": "Ta on Ti's site"}, "method": {"name": "HSE06 supercell at one k-point, with the atoms held where r²SCAN left them after a search in PBEsol, and corrected for its size", "program": "VASP 6.6.1, with our DFT code for the band gap and the permittivities, and pydefect 0.10.1 for the correction"}, "notes": ["Charges from +1 to −1 were calculated, in a supercell of 96 atoms whose images lie 10.1 Å apart. There, at one mean-value k-point, away from Γ, VASP relaxed ten defect structures with PBEsol, and then, with r²SCAN, the best at each charge that the defect held. A relaxation stops, often at its first step in the second functional, once it is predicted to gain under 4 meV more in the first or 8 meV in the second, and that gain is counted. One that runs out of steps may have up to 50 meV left. The size correction (after Kumagai and Oba) uses a static permittivity of 21 to 30 by axis.", "Only the nearest neighbours are listed, so longer bonds may be left out.", "In such a compound of Ti, HSE06's gap may be too wide as well as too narrow, and the levels' depths err with it.", "Spin–orbit coupling is left out, though it is strong in the 5d shell of Ta, so any level or spin that involves that shell is less sure.", "The remaining notes are on the crystal's structure and ground state.", "The gap in r²SCAN is typically 20 to 30% too narrow, by our tests."], "caution": "Some of these results are doubtful; see the notes after them.", "structure": {"cell": {"a": 4.804, "b": 4.866, "c": 5.04, "beta": 99.87}, "sites": [["Ti", "4e", 0.223, 0.0545, 0.2855], ["O", "4e", 0.0537, 0.742, 0.5366], ["O", "4e", 0.4365, 0.1777, 0.6477]], "relaxed_in": "r²SCAN", "starting_structure": "a calculated one from the Materials Project"}, "values": {"host_band_gap_eV": 3.84, "stable_charges": [1, 0], "further_charges_may_be_stable": true, "transition_levels": [{"charges": "+1/0", "above_valence_band_eV": 3.53, "below_conduction_band_eV": 0.3}]}, "ground_state": {"method": "r²SCAN", "program": "our DFT code", "energy_above_hull_meV_per_atom": 41, "magnetic_order": "none"}, "notes_on_the_results": {"notes": ["VASP then ran HSE06 on two of the defect's structures and on the perfect cell, with the atoms held. Those are the states that were stable in r²SCAN or might become so, with any other spin that lay lowest in PBEsol but that neither of the two could hold, and the hybrid hasn't tested any other charge. The valence-band top is the perfect cell's highest level, moved by r²SCAN's step from its k-point to the true top, and the gap of 3.8 eV is HSE06's by our DFT code.", "As the Fermi level rises through the gap, the defect's charge goes from +1 to 0. (+1/0) lies 3.53 eV above the valence-band top and 0.30 eV below the conduction-band bottom. No negative state was found to be stable in the gap (but no starting structure put a second electron into the first one's distortion).", "Counting from the valence-band top, the study from r²SCAN's energies, in the same gap, has (+1/0) at 3.64 eV. That study's energy at a charge of 0 isn't plain r²SCAN's, whose self-interaction tends to spread a carrier. The trapped electron's energy is taken from its orbital, as calculated in the same structure without that carrier. Not all of that study's levels are settled.", "At a charge of +1, it has 7 O at 1.93 to 2.14 Å, where Ti had 7 O at 1.86 to 2.22 Å. At a charge of 0, with one unpaired electron and 63% of the atoms' spin on one Ti, it has 7 O at 1.93 to 2.15 Å, where Ti had 7 O at 1.86 to 2.22 Å.", "Where Ta has a partly filled d or f shell, its levels are less sure, since its structures and spins come from semilocal functionals, and a hybrid too can misplace such a shell. At a charge of −1 the extra electrons spread widely from each of the search's usual starting structures that settled in PBEsol, whose conduction band lies too low. So four distorted starting structures were relaxed again at a k-point where that band lies 0.09 eV higher. None gave a settled structure with those electrons localised in the gap. A DX centre isn't ruled out.", "The remaining notes are on the crystal's structure and ground state.", "The crystal lies 41 meV per atom above another structure of this formula, a measured one (COD 7206075) in space group I4_1/amd.", "Another structure of this formula, a measured one (COD 9001681) in space group P4_2/mnm, lies 27 meV per atom below the crystal."], "on_the_method": {"known_error": "Twenty donors' levels were 0.13 eV from measured ones on average, but the eight deeper than 0.1 eV were 0.3 off and the worst 1.2."}}, "run_times": {"this_property": ["Our DFT code, r²SCAN single point (12 atoms, 90 k-points): 7 s on 4 vCPUs (AMD EPYC).", "Our DFT code, HSE06 single point with band energies (12 atoms, 90 k-points, bands at 5 k-points): 59 s on 16 vCPUs (AMD EPYC).", "Our DFT code, r²SCAN single point with band energies (12 atoms, 160 k-points, bands at 4 k-points): 10 s on 4 vCPUs (AMD EPYC).", "Our DFT code, r²SCAN DFPT Γ-point phonons, permittivity and Born charges with their ground state (12 atoms, 126 k-points, further k-points of its own for the field's response): 22 s on 16 vCPUs (AMD EPYC).", "pydefect, finite-size charge corrections, 16 runs: 2 to 3 s each on 4 vCPUs, summing to 39 s.", "Its runs, timed or not, include those on the perfect crystal, and the semilocal search for the defect's structures."]}}